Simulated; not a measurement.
{"what": "The passage of one Ni atom through monolayer 1H-MoTe₂ with no defect.", "series": ["Metals through monolayer 1H-MoTe₂ with no defect (the metal changes)", "Ni through openings in monolayer 1H-MoTe₂ (the opening changes)", "Ni through sheets with no defect (the sheet changes)"], "method": "Plane-wave PAW DFT in our DFT code, with a smooth cutoff about 480 eV, Gaussian smearing of 0.01 eV, a dipole correction and a search for lower electronic states at each minimum and top. Structures, and every value that names no other method, are from r²SCAN+rVV10 on Γ alone, at its own lattice constant. The values of HSE06+rVV10, rev-vdW-DF2, RPBE are single points at those structures, and not their own minima or saddles. HSE06's rVV10 has our DFT code's own fitted damping. RPBE has no dispersion. Each value under energies includes the change that r²SCAN+rVV10 gave on a Γ-centred 3×3 k-mesh. The periodic cell is neutral, with one guest, and the sheet free-standing, with no substrate, metal film or field. Energies are static, with no zero-point or thermal terms, and with collinear spin and no spin–orbit coupling.", "search": "The learned potential PET-MAD-S 1.6 proposed the structures: it dropped the atom on up to ten spots of each face (or of one, where they're alike) and put it at 16 random places in the sheet, all within 2.6 Å of the cell's middle, and relaxed 7 ways through, of which 3 had their minima relaxed in DFT. The minima and tops given here were then relaxed in r²SCAN+rVV10, with every atom free and the cell fixed, the tops by a climbing elastic band. The atom was also dropped on any of the usual sites that those lacked in r²SCAN+rVV10 itself. The path is the lowest over all those hops, which may be joined through copies by symmetry. Hops that looked far lower than the highest weren't climbed. No path was tried on which the atom stays behind in place of one of the sheet's, so a lower route may exist.", "lab_check": "The barriers are unchecked, as we found no measured one for a metal's passage through a known opening. Against related measurements, mostly on supported sheets or bulk crystals, r²SCAN+rVV10 missed two of our marks. Taking a top under the free atom's energy plus 0.3 eV as passable, it gave 4 of 5 reported outcomes (3 of them inferred with DFT's help), but not the only one that was blocked, Au at bilayer silica. For K on graphene it gave a binding 46% (0.46 eV) stronger, and a height just over 7% lower, than those on graphite, against marks of 25% and 7%. It met our marks on 6 bond lengths in graphene's holes (1.2% off on average; 4 are EXAFS fits of N-doped carbon powders) and on adatoms' sites and magnetism (5 of 6 right, but not Co's site).", "known_errors": "The search can miss a lower path or minimum. A second one, with other random starts and twice the effort, moved 5 of 58 random cases' barriers by over 0.1 eV: one down by 0.4 eV (53%), and four up by 8 to 14%. Another learned potential led DFT to a barrier over 0.1 eV lower in 2 of 27 (by 4 to 5%), and to such a deeper minimum in 1 of 28 (by 7% of its binding). Cells about twice as large moved 10 barriers by 0.05 eV on average (1.5% of their mean, but 45% of the smallest), and their binding energies by up to 7%, though the cases that depend most on the k-mesh weren't among them. In 4 cases VASP, on the same structures, differed by up to 0.02 eV in the barrier (at most 8%) and up to 0.13 eV in the binding energy (29% of that one).", "definitions": "A minimum counts if the guest has pulled none of the sheet's atoms from its place, or else only where no other was found. A landing is the lowest such one that an atom dropped from that side relaxed into, which can lie within the sheet, or at which the proposed paths stopped at over 2.3 Å from the middle on that side, if the way from there has the same top. A barrier is the path's top over that landing, so it leaves out the energy to get away again afterwards. The binding energy is the free atom's and the empty sheet's, less that of the deepest minimum that counts, which needn't lie on the path. A height is over the sheet's middle plane, as that lies about the atom. The solid metal is fcc Ni.", "empty_sheet": {"cell": "Mo21Te42", "unstrained_lattice_constant_A": 3.54, "faces_are_alike": true, "widest_straight_channel_radius_to_the_nuclei_A": 2.04, "cell_moment_muB": {"r²SCAN+rVV10": 0.0, "HSE06+rVV10": 0.0, "rev-vdW-DF2": 0.0, "RPBE": 0.0}, "highest_filled_and_lowest_empty_level_from_the_upper_vacuum_eV": {"r²SCAN+rVV10": [-5.07, -3.9], "HSE06+rVV10": [-5.31, -3.77]}}, "free_atom_moment_muB": {"r²SCAN+rVV10": 2.0, "HSE06+rVV10": 2.0, "rev-vdW-DF2": 2.0, "RPBE": 2.0}, "energies": {"barrier_from_above_eV": {"r²SCAN+rVV10": 0.33, "HSE06+rVV10": 0.28, "rev-vdW-DF2": 0.3, "RPBE": 0.29}, "binding_energy_eV": {"r²SCAN+rVV10": 3.95, "HSE06+rVV10": 3.1, "rev-vdW-DF2": 4.03, "RPBE": 3.11}, "top_over_the_free_atom_eV": {"r²SCAN+rVV10": -3.62, "HSE06+rVV10": -2.83, "rev-vdW-DF2": -3.73, "RPBE": -2.82}, "deepest_minimum_over_the_solid_metal_eV": {"r²SCAN+rVV10": 0.9}, "top_over_the_solid_metal_eV": {"r²SCAN+rVV10": 1.23}}, "agreement": {"barrier_from_above": "The 4 functionals span 0.05 eV (15% of r²SCAN+rVV10's value), and agree on the sign.", "binding_energy": "The 4 functionals span 0.93 eV (24% of r²SCAN+rVV10's value), and agree on the sign.", "top_over_the_free_atom": "The 4 functionals span 0.91 eV (25% of r²SCAN+rVV10's value), and agree on the sign."}, "rates": {"about": "log₁₀ of the passages a second of an atom at the upper landing, by Arrhenius's law with an assumed, and not calculated, attempt frequency of 10¹³ per second. It leaves out getting away on the far side, and the atom's leaving by easier ways.", "at_100_C": {"r²SCAN+rVV10": 8.5, "HSE06+rVV10": 9.2, "rev-vdW-DF2": 8.9, "RPBE": 9.1, "spread_in_decades": 0.7}, "at_400_C": {"r²SCAN+rVV10": 10.5, "HSE06+rVV10": 10.9, "rev-vdW-DF2": 10.8, "RPBE": 10.8, "spread_in_decades": 0.4}}, "landing_from_above": {"height_A": 0.62, "nearest_neighbours_A": {"Mo": [2.37, 2.37, 2.37], "Te": [2.47, 2.47, 2.47]}, "guest_hirshfeld_moment_muB": 0.0, "guest_bader_charge_e": -0.23, "largest_move_of_a_sheet_atom_A": 0.24, "cell_moment_muB": {"r²SCAN+rVV10": 0.0, "HSE06+rVV10": 0.0, "rev-vdW-DF2": 0.0, "RPBE": 0.0}, "highest_filled_and_lowest_empty_level_from_the_upper_vacuum_eV": {"r²SCAN+rVV10": [-5.0, -4.01], "HSE06+rVV10": [-5.25, -3.89]}}, "top_of_the_path": {"height_A": 0.0, "nearest_neighbours_A": {"Mo": [2.36, 2.36, 2.36], "Te": [2.69, 2.69, 2.69, 2.69, 2.69, 2.69]}, "guest_hirshfeld_moment_muB": 0.0, "guest_bader_charge_e": -0.2, "largest_move_of_a_sheet_atom_A": 0.32, "cell_moment_muB": {"r²SCAN+rVV10": 0.0, "HSE06+rVV10": 0.0, "rev-vdW-DF2": 0.0, "RPBE": 0.0}, "highest_filled_and_lowest_empty_level_from_the_upper_vacuum_eV": {"r²SCAN+rVV10": [-4.66, -4.09], "HSE06+rVV10": [-4.96, -3.97]}, "energy_of_bending_the_sheet_alone_eV": 1.17}, "path": {"about": "From above to below, in r²SCAN+rVV10, without the finer mesh. Energies count from the landing from above, and the images' include the smearing's entropy.", "steps": [{"minimum_eV": 0.0, "height_A": 0.62, "nearest_neighbours_A": {"Mo": [2.37, 2.37, 2.37], "Te": [2.47, 2.47, 2.47]}}, {"hop": "climbed", "top_eV": 0.38, "images_height_A": [0.62, 0.45, 0.0, -0.41, -0.62], "images_eV": [0.0, 0.08, 0.38, 0.11, 0.0], "images_cell_moment_muB": [0, 0, 0, 0, 0]}, {"minimum_eV": 0.0, "height_A": -0.62, "nearest_neighbours_A": {"Mo": [2.37, 2.37, 2.37], "Te": [2.47, 2.47, 2.47]}}], "higher_paths_tops_eV": [2.48, 2.48]}, "structures": {"about": "Cartesian positions in Å, from r²SCAN+rVV10, of the guest and of 24 of the sheet's atoms about its way.", "cell": [[15.928, 3.065, 0.0], [-10.619, 12.261, 0.0], [0.0, 0.0, 18.0]], "empty": ["Mo 0.00 2.04 0.00", "Te 1.77 1.02 1.80", "Te 1.77 1.02 -1.80", "Mo -1.77 5.11 0.00", "Te 0.00 4.09 1.80", "Te 0.00 4.09 -1.80", "Mo 5.31 -1.02 0.00", "Mo 3.54 2.04 0.00", "Te 5.31 1.02 1.80", "Te 5.31 1.02 -1.80", "Te -3.54 -2.04 1.80", "Te -3.54 -2.04 -1.80", "Te -5.31 1.02 1.80", "Mo 0.00 -4.09 0.00", "Mo -1.77 -1.02 0.00", "Te 0.00 -2.04 1.80", "Te 0.00 -2.04 -1.80", "Mo -3.54 2.04 0.00", "Te -1.77 1.02 1.80", "Te -1.77 1.02 -1.80", "Mo 3.54 -4.09 0.00", "Mo 1.77 -1.02 0.00", "Te 3.54 -2.04 1.80", "Te 3.54 -2.04 -1.80"], "landing_from_above": ["Ni 0.00 0.00 0.70", "Mo 0.00 2.28 0.06", "Te 1.87 1.09 1.89", "Te 1.75 1.01 -1.68", "Mo -1.75 5.12 -0.01", "Te 0.00 4.22 1.87", "Te 0.00 4.15 -1.86", "Mo 5.31 -1.04 -0.01", "Mo 3.58 2.07 0.01", "Te 5.33 1.01 1.79", "Te 5.29 1.02 -1.81", "Te -3.65 -2.11 1.87", "Te -3.59 -2.07 -1.86", "Te -5.35 1.01 1.78", "Mo 0.00 -4.14 0.01", "Mo -1.97 -1.14 0.06", "Te 0.00 -2.17 1.89", "Te 0.00 -2.02 -1.68", "Mo -3.59 2.07 0.01", "Te -1.88 1.08 1.89", "Te -1.75 1.01 -1.68", "Mo 3.56 -4.08 -0.01", "Mo 1.97 -1.13 0.06", "Te 3.65 -2.11 1.87", "Te 3.59 -2.07 -1.86"], "top_of_the_path": ["Ni 0.00 0.00 0.00", "Mo -0.01 2.36 0.00", "Te 1.77 1.03 1.73", "Te 1.77 1.03 -1.73", "Mo -1.74 5.13 0.00", "Te 0.00 4.22 1.89", "Te 0.00 4.22 -1.89", "Mo 5.32 -1.05 0.00", "Mo 3.58 2.07 0.00", "Te 5.30 1.01 1.80", "Te 5.30 1.01 -1.80", "Te -3.66 -2.11 1.89", "Te -3.66 -2.11 -1.89", "Te -5.32 1.00 1.80", "Mo 0.00 -4.14 0.00", "Mo -2.04 -1.19 0.00", "Te 0.01 -2.05 1.73", "Te 0.01 -2.05 -1.73", "Mo -3.58 2.06 0.00", "Te -1.78 1.02 1.73", "Te -1.78 1.02 -1.73", "Mo 3.58 -4.08 0.00", "Mo 2.05 -1.18 0.00", "Te 3.66 -2.11 1.89", "Te 3.66 -2.11 -1.89"]}, "run_times": ["relaxation with r²SCAN+rVV10 in our DFT code (3 atoms): 9 s on 8 vCPUs (AMD EPYC).", "starting structures, relaxed by the learned potential PET-MAD-S 1.6 (63 atoms): 33 s on 4 vCPUs (AMD EPYC).", "r²SCAN+rVV10 relaxations in our DFT code, with searches for lower electronic states, 12 runs (63 to 64 atoms): 117 to 511 s each on 16 vCPUs (AMD EPYC, Intel Xeon).", "a search for resting places and paths, by the learned potential PET-MAD-S 1.6 (64 atoms): 431 s on 8 vCPUs (AMD EPYC).", "r²SCAN+rVV10 climbing elastic band in our DFT code, with a search for lower electronic states at its top, 8 runs (64 atoms): 501 to 5,980 s each on 16 vCPUs (AMD EPYC, Intel Xeon).", "single points in our DFT code, with searches for lower electronic states, by r²SCAN+rVV10, rev-vdW-DF2, RPBE, 4 runs (1 to 64 atoms): 107 to 1,015 s each on 16 vCPUs (AMD EPYC, Intel Xeon).", "HSE06+rVV10 single point in our DFT code, started from r²SCAN+rVV10's, with searches for lower electronic states, 4 runs (1 to 64 atoms): 30 to 221 s each on one H200.", "single points in our DFT code, with searches for lower electronic states, by r²SCAN+rVV10 (63 atoms): 371 s on 16 vCPUs (AMD EPYC).", "r²SCAN+rVV10 relaxation of the solid metal in our DFT code (1 atoms): 8 s on 8 vCPUs (AMD EPYC)."]}